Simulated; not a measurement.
{"material": "amorphous SiO₂/largely crystalline HfO₂ with an oxide layer of 50% Ba and 50% Nd", "family": "dipole layers between amorphous silica and largely crystalline hafnia", "design": {"dopant": "Ba", "codopant": "Nd", "share": 50}, "added_cations_1e14_per_cm2": {"Ba": 3.63, "Nd": 3.63}, "method": "Learned potentials made this structure. NEP89 quenched the two films, and PET-MAD relaxed them, and then, with every mass set to 25 u, melted the middle of the stack at 5000 K, held it at 3200 K for 4.5 ps, cooled it to 1400 K in 9 ps and then to 100 K, and relaxed it. r²SCAN in our DFT code at 500 eV (PAW, Γ point, dipole correction) then relaxed it for up to 12 steps, towards 0.12 eV/Å. Atoms tagged 0 stayed where the potentials put them, and those tagged 2 moved as one body. The undoped stacks' and crystalline oxides' values were calculated beforehand in our DFT code, with the same PAW files. A threshold shift is the vacuum step of a blank, which is the same stack with a layer of HfO₂, less this stack's. The learned potential is poor for open 4f shells, so it melted La in place of Nd, and only the DFT relaxation tells the two apart. There Nd is trivalent, with its 4f electrons held in the core, so their levels are left out of the gap.", "check_against_measurements": "This method missed its check: for six elements, differences between mean shifts were 0.32 V off, where 0.25 was allowed and predicting no change gives 0.44. That supports a large change's direction, and not its size. The other quantities are unchecked. No measured shift was compared for Ba. No measured shift was compared for Nd.", "limits": "There is no silicon channel, gate metal or fixed charge, and the layer was put at the interface by hand. The potentials have no explicit long-range electrostatics. PET-MAD's energies favour large dipoles more than r²SCAN's do, so it probably exaggerates differences between layers. The slab's free faces can set its gap. The melt's height is fixed by an assumed volume for each oxide, which the added thickness mostly repeats.", "note": "This is one small glass. Its step scatters from glass to glass by 0.6 to 1.2 V, depending on the layer, so only the mean of many is a prediction. A state's shares are as our DFT code divides it among the atoms, and another division would give other shares.", "caution": "Some of these results are doubtful; see the notes after them.", "zero_of_the_shifts": "The blank only adds HfO₂ to HfO₂, which should shift nothing, yet its vacuum step lies 0.26 ± 0.05 V from that of the stack with no layer, for an unknown cause. So the zero of these shifts is unsure by about that much, and those from the blank were mostly more negative than the measured ones.", "threshold_shift_of_all_cells_V": {"mean": -1.04, "standard_error": 0.076, "cells": 128, "mean_from_the_stack_with_no_layer": -0.775}, "r2SCAN": {"vacuum_step_hafnia_less_silica_eV": -1.034, "slab_gap_eV": 4.049, "highest_filled_state_shares": {"O": 0.95, "Si": 0.01, "Hf": 0.03, "Nd": 0.01, "Ba": 0.01}, "lowest_empty_state_shares": {"O": 0.42, "Si": 0.0, "Hf": 0.53, "Nd": 0.04, "Ba": 0.0}, "threshold_shift_V": 0.267, "largest_force_left_eV_per_angstrom": 0.106, "dopants": {"Ba": {"effective_coordination_number": 6.1, "oxygen_bond_angstrom": 2.697, "share_of_its_oxygens_on_Si": 0.65, "share_of_its_oxygens_on_Hf": 0.48}, "Nd": {"effective_coordination_number": 5.41, "oxygen_bond_angstrom": 2.415, "share_of_its_oxygens_on_Si": 0.22, "share_of_its_oxygens_on_Hf": 0.83}}, "Si_O_Si_bridges": 42, "oxygens_on_one_Si": 12, "O_O_bonds": 0}, "structure_from_the_learned_potentials": {"cell_angstrom": [10.5, 10.5, 30.0], "elements": "O Si Si O O Si Si O O Si O O O O O O Si Si O O O O O Si O O O O O Si O O Si Si Si O O O O O Si O Si O O Si O Si O O O O O O Si Si Si O Si O Si O O O O O Si Si Si O O O O O Hf O O O O O Hf O Hf O Hf O O O O Hf O O O O O Hf O Hf Hf O Hf O O Hf Hf O O O O Hf O O Hf O O Hf Hf O Hf Hf O Hf Hf O O O Hf O O O O Hf O Hf O O Hf Hf O O O O O O Nd Ba O Nd Ba O O O Nd Ba O Nd O O Ba O O O", "tags": "100010010110110111110011000011111010011100101100100110011100101100100111222212212121221211222221122221211212112212211212111111212112211222111111111111111111111111", "positions_angstrom": [[0.588, 3.717, 10.763], [0.858, 0.258, 6.792], [0.683, 7.931, 6.444], [0.767, 7.976, 8.074], [4.889, 2.73, 11.812], [5.648, 7.048, 6.698], [1.409, 3.101, 6.857], [6.71, 5.967, 11.65], [6.904, 7.275, 5.646], [2.786, 0.145, 10.938], [1.718, 6.768, 13.789], [8.52, 2.298, 8.319], [4.134, 0.618, 10.145], [5.809, 0.278, 12.051], [2.857, 6.079, 8.163], [4.253, 6.334, 12.754], [4.721, 7.756, 17.515], [5.254, 1.454, 11.005], [10.387, 9.448, 12.762], [2.108, 9.288, 10.28], [10.346, 3.455, 6.598], [1.143, 9.414, 5.91], [1.888, 1.566, 10.774], [9.484, 9.052, 11.531], [4.306, 6.373, 6.042], [8.108, 4.556, 7.098], [7.948, 8.412, 7.73], [8.141, 2.042, 5.846], [8.063, 9.819, 11.676], [7.641, 2.582, 9.643], [9.079, 5.018, 11.837], [2.219, 6.173, 11.1], [5.284, 6.758, 11.57], [8.178, 8.204, 6.11], [6.54, 9.55, 11.301], [1.36, 10.481, 8.314], [1.685, 6.778, 5.916], [3.038, 10.414, 12.496], [6.389, 9.285, 9.73], [2.592, 4.439, 13.408], [8.206, 0.493, 6.4], [6.148, 6.028, 7.846], [9.746, 3.577, 11.624], [6.993, 0.261, 7.494], [10.04, 3.083, 13.154], [2.577, 5.922, 12.727], [1.627, 2.932, 8.444], [8.802, 3.104, 6.923], [10.029, 9.26, 10.016], [5.395, 8.51, 7.428], [6.852, 3.969, 9.349], [8.67, 2.622, 10.901], [4.578, 6.436, 10.148], [9.749, 0.4, 6.914], [2.838, 5.842, 6.569], [1.864, 3.02, 10.025], [8.241, 6.158, 11.083], [8.957, 7.484, 11.656], [6.639, 9.308, 8.163], [1.596, 1.596, 6.224], [9.209, 3.41, 14.563], [2.412, 4.269, 6.284], [5.748, 8.278, 11.967], [6.505, 1.517, 9.952], [9.667, 7.594, 5.92], [8.064, 9.692, 5.405], [3.143, 5.706, 9.788], [0.899, 9.18, 9.165], [7.376, 5.182, 8.415], [8.291, 6.06, 9.462], [9.589, 4.872, 15.164], [3.112, 4.086, 10.024], [4.607, 6.547, 22.784], [4.277, 8.296, 24.595], [3.128, 10.046, 24.169], [7.086, 4.797, 24.549], [8.058, 8.103, 19.402], [9.53, 8.299, 24.592], [7.128, 10.05, 22.589], [0.093, 4.397, 17.563], [0.464, 1.297, 23.062], [5.665, 5.248, 20.918], [5.721, 4.796, 23.07], [5.744, 8.082, 20.894], [3.131, 3.046, 24.166], [1.833, 4.802, 24.545], [5.404, 1.848, 15.753], [7.134, 6.541, 22.587], [1.857, 3.028, 18.834], [5.022, 10.006, 20.168], [4.604, 3.047, 22.776], [4.603, 10.049, 22.784], [9.856, 6.55, 22.779], [1.832, 1.297, 24.535], [9.529, 4.802, 24.595], [8.802, 5.423, 17.412], [8.245, 2.264, 17.998], [8.384, 6.547, 24.172], [5.719, 1.299, 23.074], [9.527, 1.292, 24.59], [8.383, 3.048, 24.177], [4.012, 4.353, 16.654], [1.879, 3.051, 22.583], [1.81, 9.948, 20.499], [1.091, 5.088, 19.302], [7.134, 3.047, 22.591], [1.364, 9.928, 18.538], [9.855, 3.051, 22.787], [8.608, 7.318, 16.943], [7.366, 1.955, 16.154], [9.849, 10.047, 22.774], [7.088, 8.296, 24.541], [10.131, 8.225, 18.796], [1.879, 10.044, 22.582], [1.883, 6.546, 22.582], [2.503, 2.679, 20.647], [7.149, 6.653, 20.449], [4.273, 1.301, 24.595], [5.561, 4.712, 17.844], [3.131, 6.546, 24.17], [7.066, 4.474, 16.606], [2.282, 8.856, 17.092], [3.77, 6.568, 20.546], [5.363, 2.993, 18.697], [0.354, 8.572, 20.72], [3.359, 8.671, 20.75], [0.47, 4.801, 23.068], [1.832, 2.576, 16.022], [1.836, 8.299, 24.539], [0.662, 7.782, 16.958], [0.456, 4.444, 20.979], [8.382, 10.046, 24.171], [7.085, 1.301, 24.55], [7.545, 9.242, 17.558], [6.343, 10.318, 18.743], [4.276, 4.792, 24.59], [0.468, 8.3, 23.064], [5.717, 8.298, 23.07], [2.234, 6.75, 19.217], [9.369, 9.948, 17.996], [7.459, 5.156, 19.043], [3.399, 0.882, 20.025], [6.036, 8.081, 16.693], [3.073, 4.664, 20.482], [0.026, 1.787, 17.704], [5.26, 3.921, 13.872], [4.083, 9.085, 18.246], [1.863, 4.858, 15.685], [4.823, 9.754, 14.355], [7.641, 3.056, 14.373], [0.92, 1.318, 20.91], [2.647, 10.256, 15.798], [7.184, 2.67, 20.062], [9.911, 7.576, 14.519], [5.798, 1.182, 21.007], [3.646, 1.902, 17.213], [3.538, 7.321, 16.498], [9.554, 2.168, 15.59], [1.214, 1.036, 13.804], [7.488, 10.498, 15.97], [5.002, 6.608, 18.693], [9.884, 6.231, 19.112]]}, "structure_after_r2SCAN": {"cell_angstrom": [10.5, 10.5, 30.0], "elements": "O Si Si O O Si Si O O Si O O O O O O Si Si O O O O O Si O O O O O Si O O Si Si Si O O O O O Si O Si O O Si O Si O O O O O O Si Si Si O Si O Si O O O O O Si Si Si O O O O O Hf O O O O O Hf O Hf O Hf O O O O Hf O O O O O Hf O Hf Hf O Hf O O Hf Hf O O O O Hf O O Hf O O Hf Hf O Hf Hf O Hf Hf O O O Hf O O O O Hf O Hf O O Hf Hf O O O O O O Nd Ba O Nd Ba O O O Nd Ba O Nd O O Ba O O O", "tags": "100010010110110111110011000011111010011100101100100110011100101100100111222212212121221211222221122221211212112212211212111111212112211222111111111111111111111111", "positions_angstrom": [[0.605, 3.73, 10.702], [0.858, 0.258, 6.792], [0.683, 7.931, 6.444], [0.767, 7.976, 8.074], [4.872, 2.72, 11.678], [5.648, 7.048, 6.698], [1.409, 3.101, 6.857], [6.707, 5.914, 11.626], [6.904, 7.275, 5.646], [2.812, 0.128, 10.877], [1.665, 6.64, 13.721], [8.52, 2.298, 8.319], [4.145, 0.577, 10.052], [5.797, 0.266, 11.989], [2.857, 6.079, 8.163], [4.237, 6.321, 12.71], [4.626, 7.522, 17.163], [5.252, 1.422, 10.925], [10.392, 9.338, 12.701], [2.104, 9.266, 10.264], [10.346, 3.455, 6.598], [1.143, 9.414, 5.91], [1.919, 1.556, 10.742], [9.46, 9.04, 11.475], [4.306, 6.373, 6.042], [8.108, 4.556, 7.098], [7.948, 8.412, 7.73], [8.141, 2.042, 5.846], [8.071, 9.849, 11.656], [7.631, 2.578, 9.629], [9.121, 5.024, 11.814], [2.218, 6.173, 11.043], [5.292, 6.738, 11.548], [8.178, 8.204, 6.11], [6.554, 9.539, 11.285], [1.36, 10.481, 8.314], [1.685, 6.778, 5.916], [3.09, 10.381, 12.421], [6.402, 9.251, 9.723], [2.606, 4.361, 13.258], [8.206, 0.493, 6.4], [6.148, 6.028, 7.846], [9.772, 3.572, 11.561], [6.993, 0.261, 7.494], [10.082, 2.996, 13.048], [2.574, 5.87, 12.652], [1.627, 2.932, 8.444], [8.802, 3.104, 6.923], [10.009, 9.288, 9.973], [5.395, 8.51, 7.428], [6.852, 3.969, 9.349], [8.663, 2.638, 10.872], [4.596, 6.432, 10.12], [9.749, 0.4, 6.914], [2.838, 5.842, 6.569], [1.899, 3.019, 10.015], [8.231, 6.124, 11.052], [8.886, 7.49, 11.571], [6.639, 9.308, 8.163], [1.596, 1.596, 6.224], [9.129, 3.206, 14.385], [2.412, 4.269, 6.284], [5.795, 8.243, 11.95], [6.523, 1.483, 9.898], [9.667, 7.594, 5.92], [8.064, 9.692, 5.405], [3.161, 5.699, 9.764], [0.899, 9.18, 9.165], [7.376, 5.182, 8.415], [8.312, 6.042, 9.436], [9.434, 4.678, 15.002], [3.146, 4.082, 9.993], [4.512, 6.328, 22.392], [4.182, 8.077, 24.203], [3.034, 9.828, 23.777], [6.991, 4.578, 24.156], [7.973, 7.892, 19.042], [9.435, 8.081, 24.2], [7.034, 9.831, 22.197], [-0.002, 4.14, 17.291], [0.37, 1.078, 22.67], [5.602, 4.979, 20.547], [5.626, 4.577, 22.678], [5.648, 7.854, 20.507], [3.036, 2.827, 23.774], [1.739, 4.583, 24.153], [5.312, 1.673, 15.533], [7.04, 6.322, 22.195], [1.798, 2.813, 18.507], [4.941, 9.783, 19.787], [4.51, 2.828, 22.384], [4.508, 9.83, 22.392], [9.761, 6.331, 22.387], [1.737, 1.078, 24.143], [9.434, 4.583, 24.203], [8.714, 5.188, 17.083], [8.135, 2.056, 17.767], [8.29, 6.328, 23.78], [5.625, 1.08, 22.681], [9.432, 1.074, 24.198], [8.288, 2.829, 23.785], [3.885, 4.164, 16.347], [1.784, 2.832, 22.19], [1.728, 9.732, 20.118], [1.008, 4.868, 18.98], [7.04, 2.828, 22.198], [1.248, 9.702, 18.173], [9.76, 2.832, 22.394], [8.482, 7.082, 16.601], [7.273, 1.729, 15.91], [9.754, 9.828, 22.382], [6.993, 8.078, 24.148], [10.045, 8.025, 18.431], [1.784, 9.825, 22.19], [1.789, 6.327, 22.19], [2.491, 2.445, 20.284], [7.052, 6.444, 20.075], [4.179, 1.082, 24.202], [5.434, 4.493, 17.529], [3.036, 6.327, 23.778], [6.92, 4.222, 16.288], [2.201, 8.638, 16.752], [3.652, 6.373, 20.195], [5.167, 2.802, 18.413], [0.272, 8.362, 20.351], [3.261, 8.449, 20.4], [0.375, 4.582, 22.676], [1.685, 2.412, 15.776], [1.741, 8.08, 24.147], [0.579, 7.55, 16.611], [0.297, 4.262, 20.618], [8.288, 9.827, 23.779], [6.99, 1.082, 24.158], [7.46, 9.001, 17.197], [6.242, 10.062, 18.355], [4.181, 4.574, 24.197], [0.374, 8.082, 22.672], [5.622, 8.079, 22.678], [2.151, 6.541, 18.846], [9.283, 9.731, 17.581], [7.364, 4.925, 18.696], [3.326, 0.645, 19.566], [5.923, 7.87, 16.319], [2.958, 4.465, 20.153], [-0.062, 1.622, 17.452], [5.245, 3.871, 13.775], [3.984, 8.831, 17.914], [1.794, 4.704, 15.458], [4.869, 9.686, 14.272], [7.59, 2.805, 14.102], [0.873, 1.112, 20.516], [2.63, 10.154, 15.614], [6.998, 2.569, 19.74], [9.789, 7.357, 14.283], [5.691, 0.967, 20.623], [3.503, 1.728, 16.92], [3.434, 7.077, 16.165], [9.459, 1.957, 15.395], [1.175, 0.879, 13.682], [7.35, 10.28, 15.618], [4.936, 6.389, 18.348], [9.803, 6.033, 18.735]]}, "notes_on_the_results": {"known_limit": "Where our DFT code holds a lanthanide's 4f shell in the core, it uses pslibrary's PAW files with an added f projector. That projector was set by agreement with VASP, so a repeat in VASP isn't wholly independent. "}, "run_times": ["melt and quench of 2 cells with the learned potential PET-MAD, 64 runs (162 atoms): 2,136 to 4,537 s each on 4 vCPUs (AMD EPYC, Intel Xeon).", "r²SCAN relaxation in our DFT code, 128 runs (162 atoms): 134 to 1,223 s each on 16 vCPUs (AMD EPYC, Intel Xeon).", "HSE06 single point in our DFT code, 4 runs (162 atoms): 414 to 756 s each on 16 vCPUs (AMD EPYC, Intel Xeon)."]}